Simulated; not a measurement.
{"formula": "Y5IrTe4", "space_group": "I4/mmm", "property": "electric field gradients and quadrupole couplings", "method": {"name": "r²SCAN+rVV10", "program": "dft", "known_error": "These runs use's own PAW data, which differ from the ground state's."}, "notes": ["The gradients are for atoms at rest. Vzz is the tensor's principal value of largest size. A coupling is the size of eQVzz/h, for the isotope's tabulated quadrupole moment Q (Stone, IAEA, INDC(NDS)-0833, 2021). A site's number counts its element's sites in the structure's order.", "Spin–orbit coupling is left out, which can move the gradients at and beside Ir and Te. In our tests it moved some heavy elements' by next to nothing, and Bi's in Bi₂Se₃ by over half."], "structure": {"cell": {"a": 4.244, "c": 31.032}, "sites": [["Y", "2a", 0, 0, 0], ["Y", "4e", 0, 0, 0.2101], ["Y", "4e", 0, 0, 0.4175], ["Ir", "2b", 0, 0, 0.5], ["Te", "4e", 0, 0, 0.1048], ["Te", "4e", 0, 0, 0.3094]], "relaxed_in": "r²SCAN+rVV10", "starting_structure": "a calculated one from the Alexandria database"}, "values": {"sites": {"Y1": {"Vzz_1e21_V_per_m2": 11.6, "asymmetry": 0.0}, "Y2": {"Vzz_1e21_V_per_m2": 1.71, "asymmetry": 0.0}, "Y3": {"Vzz_1e21_V_per_m2": 3.18, "asymmetry": 0.0}, "Ir": {"Vzz_1e21_V_per_m2": 65.5, "asymmetry": 0.0, "Vzz_axis": "along c (towards a neighbouring Y)", "isotope": "191Ir", "quadrupole_coupling_size_MHz": 1292, "highest_NQR_line_MHz": 646}, "Te1": {"Vzz_1e21_V_per_m2": 1.09, "asymmetry": 0.0}, "Te2": {"Vzz_1e21_V_per_m2": 5.27, "asymmetry": 0.0}}}, "ground_state": {"method": "r²SCAN+rVV10", "program": "dft", "energy_above_hull_meV_per_atom": 94, "magnetic_order": "none"}, "notes_on_the_results": {"notes": ["By Löwdin's projections in the DFT code, Ir's d orbitals hold 8.19 electrons, and dxy + dx²−y² − (dxz + dyz)/2 − dz² is +0.20, with z along the axis of Vzz. These counts move charge from anions to cations, so they compare only between sites with like neighbours, and to about 0.03 electron. A positive imbalance makes Vzz more positive, but uneven p orbitals, which aren't counted, often outweigh it.", "The gradient at Ir is less sure than the known error says.", "At Y1, Y2, Y3, Te1 and Te2, a coarser mesh of k-points may change the gradient by up to a quarter, or by 0.04 × 10²¹ V/m² where it is small."]}, "run_times": {"this_property": ["r²SCAN+rVV10 single point with electric field gradients (10 atoms, 1,600 k-points): 84 s on 4 vCPUs (Intel Xeon).", "r²SCAN+rVV10 single point with electric field gradients on a coarser k-mesh as a check (10 atoms, 675 k-points): 74 s on 4 vCPUs (Intel Xeon).", "r²SCAN+rVV10 single point (10 atoms, 324 k-points): 39 s on 4 vCPUs (AMD EPYC).", "Together these used 13 vCPU-minutes."]}}